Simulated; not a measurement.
{"formula": "HgBeS2", "space_group": "I-42d", "property": "point defect", "of": {"defect": "Hg on S's site"}, "method": {"name": "HSE06 supercell at one k-point, with the atoms held where r²SCAN left them after a search in PBEsol, and corrected for its size", "program": "VASP 6.6.1, with our DFT code for the band gap and the permittivities, and pydefect 0.10.1 for the correction"}, "notes": ["Charges from +2 to −4 were calculated, in a supercell of 48 atoms whose images lie 10.1 Å apart. There, at one mean-value k-point, away from Γ, VASP relaxed 23 defect structures with PBEsol, and then, with r²SCAN, the best at each charge that the defect held. A relaxation stops, often at its first step in the second functional, once it is predicted to gain under 4 meV more in the first or 8 meV in the second, and that gain is counted. One that runs out of steps may have up to 50 meV left. The size correction (after Kumagai and Oba) uses a static permittivity of 12.8 to 19.1 by axis.", "VASP then ran HSE06 on six of the defect's structures and on the perfect cell, with the atoms held. Those are the states that were stable in r²SCAN or might become so, and the hybrid hasn't tested any other charge. The valence-band top is the perfect cell's highest level, moved by r²SCAN's step from its k-point to the true top, and the gap of 2.5 eV is HSE06's by our DFT code. These values leave out spin–orbit coupling, which hardly changes the ground state's gap.", "Only the nearest neighbours are listed, so longer bonds may be left out.", "The remaining notes are on the crystal's structure and ground state.", "The gap in r²SCAN is typically 20 to 30% too narrow, by our tests."], "caution": "Some of these results are doubtful; see the notes after them.", "structure": {"cell": {"a": 5.481, "c": 10.228}, "sites": [["Hg", "4a", 0, 0, 0], ["Be", "4b", 0, 0, 0.5], ["S", "8d", 0.3182, 0.25, 0.125]], "relaxed_in": "r²SCAN", "starting_structure": "a calculated one from the Alexandria database"}, "values": {"host_band_gap_eV": 2.5, "stable_charges": [2, 1, 0, -1], "transition_levels": [{"charges": "+2/+1", "above_valence_band_eV": 2.02, "below_conduction_band_eV": 0.47}, {"charges": "+1/0", "above_valence_band_eV": 2.24, "below_conduction_band_eV": 0.26}, {"charges": "0/-1", "above_valence_band_eV": 2.47, "below_conduction_band_eV": 0.02}]}, "ground_state": {"method": "r²SCAN", "program": "our DFT code", "energy_above_hull_meV_per_atom": 45, "magnetic_order": "none"}, "notes_on_the_results": {"notes": ["As the Fermi level rises through the gap, the defect's charge goes from +2 to +1, then 0, then −1. (+2/+1) lies 2.02 eV above the valence-band top and 0.47 eV below the conduction-band bottom. (+1/0) lies 2.24 eV above the valence-band top and 0.26 eV below the conduction-band bottom. (0/−1) lies 2.47 eV above the valence-band top and 0.02 eV below the conduction-band bottom.", "Counting from the valence-band top, the study from r²SCAN's energies, in the same gap, has (+2/+1) at 1.76 eV; (+1/0) unsettled at 2.31 eV; (0/−1) at 2.40 eV. That study's energy at a charge of +1 isn't plain r²SCAN's, whose self-interaction tends to spread a carrier. The trapped electron's energy is taken from its orbital, as calculated in the same structure without that carrier. Not all of that study's levels are settled.", "At a charge of −1, with one unpaired electron and 49% of the atoms' spin on two Hg, it has 2 Be at 2.35 to 2.53 Å and 2 Hg at 2.77 to 2.82 Å, where S had 2 Be at 2.12 Å and 2 Hg at 2.56 Å, and lies 0.7 Å off the site. At a charge of 0, it has 2 Be at 2.44 to 2.57 Å and 2 Hg at 2.69 to 2.94 Å, where S had 2 Be at 2.12 Å and 2 Hg at 2.56 Å, and lies 0.4 Å off the site. At a charge of +1, with one unpaired electron and 50% of the atoms' spin on two Hg, it has 2 Be at 2.57 to 2.64 Å and 2 Hg at 2.77 to 2.91 Å, where S had 2 Be at 2.12 Å and 2 Hg at 2.56 Å, and lies 0.3 Å off the site. At a charge of +2, it has 2 Be at 2.66 Å and 2 Hg at 2.96 Å, where S had 2 Be at 2.12 Å and 2 Hg at 2.56 Å.", "With self-interaction taken out, the study in r²SCAN traps an electron 0.74 eV from the conduction-band bottom, at a charge of +1. Methods can differ by half an eV or more on such a carrier, even on one structure.", "In r²SCAN another spin lay about as low at a charge of 0. The hybrid wasn't run with that spin, so such a charge may be more stable than it seems here.", "The charges +1 and 0 are stable by 0.11 eV at most, which is within this method's error, so they may not all be stable. The level (0/−1) lies so near the conduction-band bottom that the charge −1 may not be stable. HSE06 often makes so wide a gap too narrow, by a few tenths of an eV or, in the widest, by over 2 eV, so levels may lie further from one edge or both than is given, and one just inside the true gap may be missed."], "on_the_method": {"known_error": "This sort of defect wasn't checked systematically, but donors' levels deeper than 0.1 eV were 0.3 eV from measured ones on average, and anion vacancies' 0.5 eV."}}, "run_times": {"this_property": ["Our DFT code, r²SCAN single point (8 atoms, 75 k-points): 5 s on 4 vCPUs (Intel Xeon).", "Our DFT code, HSE06 single point with band energies (8 atoms, 75 k-points, bands at 1 k-point): 31 s on 16 vCPUs (Intel Xeon).", "Our DFT code, r²SCAN single point with band energies (8 atoms, 147 k-points, bands at 4 k-points): 4 s on 4 vCPUs (AMD EPYC 9R45).", "Our DFT code, r²SCAN DFPT Γ-point phonons, permittivity and Born charges with their ground state (8 atoms, 5×5×5 k-mesh, further k-points of its own for the field's response): 23 s on 16 vCPUs (AMD EPYC).", "Our DFT code, r²SCAN DFPT Γ-point phonons with their ground state (8 atoms, 432 k-points): 28 s on 16 vCPUs (AMD EPYC).", "pydefect, finite-size charge corrections, 37 runs: 1 to 4 s each on 4 vCPUs, summing to 81 s.", "Its runs, timed or not, include those on the perfect crystal, and the semilocal search for the defect's structures."]}}